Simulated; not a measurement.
{"formula": "C15H10N2OS", "space_group": "P-1", "property": "refractive index and optical absorption", "method": {"name": "r²SCAN+rVV10 by independent particles, moved to HSE06's gap, without excitons, local fields, phonons or spin–orbit coupling", "program": "dft", "known_error": "In our tests on three crystals of molecules or rare-gas atoms the refractive index was 6 to 9% too high, partly because their relaxed cells are denser than the measured ones."}, "notes": ["Local fields, which are strong in a molecule or a molecular ion, would lower the index most along its bonds, and can halve the birefringence, though they hardly changed a carbonate's.", "The onsets rest on HSE06's gap, which is too narrow in such crystals, and leave out excitons, which lower a real edge and so take back much of that error, or reverse it. In our two tests, that gap lay 0.3 and 0.4 eV above the measured edge of absorption.", "Coordinates of k are in the reciprocal axes of the conventional cell.", "The remaining notes are on the crystal's structure and ground state.", "In a crystal of molecules, the gap in r²SCAN+rVV10 was typically 35 to 45% narrower than by G₀W₀ in our tests."], "values": {"refractive_index_at_long_wavelengths": 1.91, "electronic_permittivity": 3.64, "refractive_index_at_589_nm": 2.0, "refractive_index_at_589_nm_by_polarisation": {"at 36° from b": 1.72, "at 41° from c": 1.95, "at 41° from a": 2.3}, "birefringence_at_long_wavelengths": 0.454, "birefringence_at_589_nm": 0.575, "abbe_number": 10, "onset_of_direct_absorption_at_1_per_μm_eV": 3.08, "onset_above_band_gap_eV": 0.01, "onset_of_direct_absorption_at_10_per_μm_eV": 3.17, "direct_absorption_at_589_nm_per_μm": 0, "efficiency_of_an_ideal_solar_cell_0.5_μm_thick_by_direct_absorption_percent": 3.6}, "structure": {"cell": {"a": 6.918, "b": 8.07, "c": 11.406, "alpha": 87.11, "beta": 77.39, "gamma": 72.16}, "sites": [["C", "2i", 0.0279, 0.2391, 0.4673], ["C", "2i", 0.0494, 0.5453, 0.6831], ["C", "2i", 0.0886, 0.3544, 0.3838], ["C", "2i", 0.1236, 0.0888, 0.8055], ["C", "2i", 0.1122, 0.7732, 0.0408], ["C", "2i", 0.1709, 0.7766, 0.5168], ["C", "2i", 0.1983, 0.6668, 0.9375], ["C", "2i", 0.235, 0.8495, 0.0914], ["C", "2i", 0.2497, 0.5588, 0.6671], ["C", "2i", 0.3194, 0.0381, 0.725], ["C", "2i", 0.3094, 0.6755, 0.5833], ["C", "2i", 0.4063, 0.6401, 0.8857], ["C", "2i", 0.4005, 0.4453, 0.7367], ["C", "2i", 0.4444, 0.8213, 0.0384], ["C", "2i", 0.4728, 0.2814, 0.0641], ["H", "2i", 0.0004, 0.4556, 0.7485], ["H", "2i", 0.137, 0.1602, 0.5183], ["H", "2i", 0.1005, 0.6099, 0.9016], ["H", "2i", 0.2436, 0.3663, 0.3692], ["H", "2i", 0.2193, 0.8679, 0.453], ["H", "2i", 0.3219, 0.3775, 0.8077], ["H", "2i", 0.3105, 0.3064, 0.1077], ["H", "2i", 0.4641, 0.6884, 0.5703], ["H", "2i", 0.4579, 0.1236, 0.9241], ["H", "2i", 0.4759, 0.6518, 0.3225], ["O", "2i", 0.4891, 0.462, 0.2124], ["N", "2i", 0.0903, 0.1893, 0.8991], ["N", "2i", 0.4805, 0.0036, 0.6599], ["S", "2i", 0.0868, 0.9704, 0.218]], "relaxed_in": "r²SCAN+rVV10", "starting_structure": "a measured one from the Crystallography Open Database"}, "ground_state": {"method": "r²SCAN+rVV10", "program": "dft", "energy_above_hull_meV_per_atom": 271, "magnetic_order": "none"}, "notes_on_the_results": {"notes": ["Every transition is moved up by 0.72 eV, which makes the least direct gap 3.08 eV, as in HSE06. That is also its band gap, to within 0.02 eV.", "The transition across r²SCAN+rVV10's least direct gap, at a point near k = (0.2, 0.25, 0.5), is weak: its Kane energy 2|p|²/m is 0.06 eV, as a mean over polarisations. The first transition at that point whose mean Kane energy is 1 eV or more lies 0.91 eV higher. But absorption is strong just above that gap, so the transition across the least direct gap doesn't describe the edge.", "Some polarisation reaches 1 per μm at 3.08 eV, and at 3.71 eV all of them do, a spread of 0.64 eV. The first polarisation lies at 5° from a and the last at 45° from c, 62° apart.", "Up to 10 eV, the mean ε₂, smoothed by 0.1 eV, has peaks of 1.7 at 3.3 eV, 4.0 at 4.0 eV, 6.5 at 5.7 eV and 1.9 at 8.6 eV.", "Sunlight (AM1.5G) offers 1.5 mA/cm² above the band gap of 3.07 eV, of which a film 500 nm thick on a mirror, with no reflection at its front, absorbs 1.4. With only the radiative loss of a perfect absorber with that gap, a film's efficiency would be 3.6%.", "The remaining notes are on the crystal's structure and ground state.", "Its volume ends 7% smaller than in the measured structure from which it began. The calculation leaves out thermal and zero-point expansion."]}, "run_times": {"this_property": ["HSE06 single point with band energies (58 atoms, 18 k-points, bands at 9 k-points): 75 s on 32 vCPUs (Intel Xeon).", "r²SCAN+rVV10 single point with independent-particle optics (58 atoms, 32 k-points, 16-point k-mesh for the optics, 234 bands, k·p interpolation between the k-points): 23 s on 16 vCPUs (AMD EPYC).", "r²SCAN+rVV10 single point with independent-particle optics (58 atoms, 32 k-points, 1 k-point for the optics, 76 empty bands): 48 s on 16 vCPUs (Intel Xeon).", "Together these used 59 vCPU-minutes."]}}